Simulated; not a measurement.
{"formula": "Rb3DyTm2Te6", "space_group": "C2/m", "property": "relaxed structure and formation energy", "method": {"name": "r²SCAN+rVV10", "program": "our DFT code"}, "notes": ["A learned potential took the relaxation's first steps, and DFT finished it. No distortion of lower symmetry was looked for, except any that an order of spins or orbitals brings, so the crystal may be unstable against one.", "The hull is built from a list of measured and predicted phases of these elements, in the same method. Most of those were relaxed by a learned potential and then loosely by DFT, which in a few left the potential's cell as it was.", "A label such as Rb1 counts that element's sites, in the structure's order.", "The formation energy is relative to bcc Rb, hcp Dy (taken without spin, though weak 5d moments would lower that metal by about 20 meV per atom in r²SCAN with 4f frozen), hcp Tm (taken without spin, though weak 5d moments would lower that metal by about 25 meV per atom in r²SCAN with 4f frozen) and trigonal Te.", "Our list of phases has no other structure of this formula, so none was compared.", "Dy and Tm are calculated as trivalent, with their 4f electrons held in the core, so those moments and levels are left out. Their PAW files are pslibrary's, regenerated with an added f projector that was set by agreement with VASP.", "Holding 4f in the core leaves false steps in formation energy from one lanthanide to the next. The energy above the hull mostly cancels these steps. A frozen 4f shell overstates the lanthanides' contraction. In our r²SCAN tests against measured cells, insulators' volumes were typically 2% too large with Pr or Nd and 1 to 2% too small with Dy to Tm, against 0.5% too large with Y, La or Lu. Tm's empty 4f level may really lie below the conduction band, and narrow the gap.", "The gap in r²SCAN+rVV10 is typically 20 to 30% too narrow, by our tests."], "values": {"formation_energy_eV_per_atom": -1.631, "energy_above_hull_meV_per_atom": 0, "band_gap_eV": 1.61, "gap_is_direct": false, "least_direct_gap_eV": 2.26, "density_g_per_cm3": 5.84, "volume_Å3_per_atom": 36.04, "magnetic_order_without_4f_moments": "none", "dimensions_of_bonding": 3, "is_polar": false, "nearest_neighbours_Å": {"Tm–Te": 3.06, "Dy–Te": 3.09, "Rb–Te": 3.59}, "neighbours": {"Rb1": "6 Te (2 at 3.59 and 4 at 3.61 Å) [RbTe₆ octahedron, angles 76 to 104°]", "Rb2": "6 Te (2 at 3.59, 2 at 3.60 and 2 at 3.61 Å) [RbTe₆ octahedron, angles 76 to 104°]", "Dy": "6 Te at 3.09 Å [DyTe₆ octahedron, angles 87 to 93°]", "Tm": "6 Te at 3.06 Å [TmTe₆ octahedron]", "Te1": "2 Tm at 3.06 Å, 1 Dy at 3.09 Å and 3 Rb (1 at 3.59 and 2 at 3.60 Å)", "Te2": "2 Tm at 3.06 Å, 1 Dy at 3.09 Å and 3 Rb (1 at 3.59 and 2 at 3.61 Å)"}, "lowest_mixture_of_other_formulas": [{"formula": "RbTmTe2", "space_group": "P6_3/mmc", "share_of_atoms": 0.667, "formation_energy_eV_per_atom": -1.619, "structure_is_by_analogy": true}, {"formula": "RbDyTe2", "space_group": "R-3m", "share_of_atoms": 0.333, "formation_energy_eV_per_atom": -1.65, "structure_is_by_analogy": true}], "energy_above_that_mixture_meV_per_atom": -2}, "structure": {"cell": {"a": 7.698, "b": 13.333, "c": 8.81, "beta": 106.93}, "sites": [["Rb", "2a", 0, 0, 0], ["Rb", "4g", 0, 0.3344, 0], ["Dy", "2d", 0, 0.5, 0.5], ["Tm", "4h", 0, 0.1668, 0.5], ["Te", "4i", 0.2302, 0, 0.6995], ["Te", "8j", 0.2348, 0.3319, 0.7]], "relaxed_in": "r²SCAN+rVV10", "before_relaxation": {"source": "a calculated one from the Alexandria database", "space_group": "C2/m", "cell": {"a": 7.79, "b": 13.492, "c": 8.932, "beta": 106.9}, "sites": [["Rb", "2a", 0, 0, 0], ["Rb", "4g", 0, 0.334, 0], ["Dy", "2d", 0, 0.5, 0.5], ["Tm", "4h", 0, 0.1667, 0.5], ["Te", "4i", 0.2297, 0, 0.6975], ["Te", "8j", 0.234, 0.332, 0.6977]]}}, "notes_on_the_results": {"notes": ["Through its 6 Te, Dy shares edges with 6 Tm. Through its 6 Te, Tm shares edges with 3 Dy and 3 Tm. That count leaves out Rb.", "No moments survive from a start with parallel spins.", "The band gap is indirect, from Γ to the zone-boundary point k = (0, 1, 0). The least direct gap lies at a point near k = (0, 0.84, 0). The calculation leaves out spin–orbit coupling, which may narrow its gap. In our tests on 257 tellurides, it took 0.2 eV off the gap in the median, and up to 0.6. Here k is in the reciprocal axes of the conventional cell.", "A further run with spin–orbit coupling gave no result, since in it the electrons did not reach self-consistency."], "on_the_method": {"known_error": "On compounds with a large volume per atom in our tests, it missed measured formation enthalpies by 0.06 eV per atom and volumes by 1.7% on average. Its competing phases and elements may have used any of our builds. Put on one zero, their energies agreed within 0.13 meV per atom in nine of ten, but about one magnetic run in fifty ended in another state."}}, "run_times": {"relaxation_and_ground_state": ["The learned potential PET-OMat, first guess at the structure, which DFT may not use (12 atoms): 11 s on 4 vCPUs (Intel Xeon).", "Our DFT code, r²SCAN+rVV10 single point (12 atoms, 3×3×3 k-mesh, spin-polarised): 41 s on 4 vCPUs (Intel Xeon).", "Our DFT code, r²SCAN+rVV10 relaxation, 2 runs (12 atoms): 12 s (3×3×3 k-mesh, 5 steps) and 15 s (100 k-points, 2 steps) on 16 vCPUs (Intel Xeon).", "Our DFT code, r²SCAN+rVV10 single point with band energies, 3 runs (12 atoms, 3×3×3 k-mesh): from 16 s (bands at 33 k-points) to 21 s (bands at 73 k-points) on 16 vCPUs (Intel Xeon), summing to 55 s."]}}